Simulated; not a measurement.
{"formula": "Ti4TaBi", "space_group": "P-1", "property": "orbital make-up of the electronic states", "method": {"name": "r²SCAN, with Löwdin's projections of the states", "program": "our DFT code", "known_error": "In our tests on 61 crystals, our DFT code and VASP agreed within 0.05 eV on a centre and 1 point on a share nine times in ten, but another choice of orbitals often changes a share by 10 to 60% of itself, and typically moves a centre by 0.1 eV, or by 0.3 for an early metal's d and 0.7 for a metal's p."}, "notes": ["Our DFT code projects the states on free atoms' orbitals, made orthogonal by Löwdin's method, and our own script averages over energy, so counts and shares are approximate.", "A shell's centre is the mean energy of the middle 80% of its filled states, over all its element's atoms, and its marks are the means around their 10% and 90% points. Its count includes its share of the bonds, so a formally empty shell has one too.", "Energies are from the Fermi level, and states are counted down to −17 eV. A shell may have gaps between its marks, so its centre is a mean and needn't be a level. Weight in a distant band can pull a mark far out, and the centre too.", "Densities of states are of both spins, and are converged to about 5%, except beside narrow peaks and in dips. Those at the Fermi level are averaged over about 0.1 eV, so beside a steep edge they take in its tail.", "The rest of the states lies in shells that aren't named, such as most elements' outer s, or in no orbital, as between the atoms. Most metals' empty p shells aren't projected on, so their neighbours' counts and shares take in part of that weight.", "These states are calculated without spin–orbit coupling, which would split Bi 6p and Ta 5d.", "The remaining notes are on the crystal's structure and ground state.", "r²SCAN can give a metal moments that are too large, or that the real one lacks, and can choose the wrong order."], "caution": "The crystal's structure or ground state is in some doubt; see the notes after the results.", "structure": {"cell": {"a": 5.578, "b": 6.577, "c": 7.282, "alpha": 103.54, "beta": 108.67, "gamma": 106.39}, "sites": [["Ti", "2i", 0.2004, 0.3397, 0.2191], ["Ti", "2i", 0.2182, 0.8705, 0.2347], ["Ti", "2i", 0.2393, 0.5525, 0.9227], ["Ti", "2i", 0.2494, 0.7132, 0.5968], ["Ta", "2i", 0.2705, 0.0465, 0.9351], ["Bi", "2i", 0.306, 0.2455, 0.6065]], "relaxed_in": "r²SCAN", "starting_structure": "a calculated one from the Alexandria database"}, "values": {"filled_shells": {"Ti 3d": {"electrons_per_atom": 2.9, "centre_eV": -1.32, "lower_mark_eV": -3.2, "upper_mark_eV": -0.4}, "Ta 5d": {"electrons_per_atom": 4.2, "centre_eV": -1.71, "lower_mark_eV": -3.4, "upper_mark_eV": -0.6}, "Bi 6s": {"electrons_per_atom": 1.7, "centre_eV": -11.99, "lower_mark_eV": -12.5, "upper_mark_eV": -8.7}, "Bi 6p": {"electrons_per_atom": 3.8, "centre_eV": -3.83, "lower_mark_eV": -5.4, "upper_mark_eV": -1.6}}, "states_at_the_fermi_level_per_eV_per_atom": 0.67, "mean_states_per_eV_per_atom_in_ranges_from_the_fermi_level": {"−1.5 to 0 eV": 1.19, "−0.3 to 0 eV": 0.65, "0 to 0.3 eV": 0.77, "0 to 1.5 eV": 1.05}, "shares_at_the_fermi_level_percent": {"Ti 3d": 74, "Ta 5d": 13, "Bi 6p": 3, "Bi 6s": 1, "the rest": 10}, "states_at_the_fermi_level_per_eV_per_atom_of_its_element": {"Ti 3d": 0.74, "Ta 5d": 0.52, "Bi 6s": 0.029, "Bi 6p": 0.12}}, "ground_state": {"method": "r²SCAN", "program": "our DFT code", "energy_above_hull_meV_per_atom": 79, "magnetic_order": "ferrimagnetic", "kind_of_order_is_decided_in_this_method": false}, "notes_on_the_results": {"notes": ["Within 1.5 eV of the Fermi level the density of states, per eV and atom and averaged over about 0.1 eV, is highest (1.54) at −0.75 eV. It stays above half of that from −2.43 to −0.28 eV, which reaches beyond those 1.5 eV. Within 1.5 eV of the Fermi level it is lowest (0.62) at −0.15 eV.", "The remaining notes are on the crystal's structure and ground state.", "Started from a learned potential's guess instead, DFT relaxes the crystal into another form, with space group P2_1/m and 18.53 Å³ per atom, which is 59 meV per atom lower, and which the energy above the hull doesn't count.", "The magnetic order is undecided, since the lowest states are too close to rank with confidence."]}, "run_times": {"this_property": ["Our DFT code, r²SCAN single point with density of states (12 atoms, 252 k-points, 1,540-point k-mesh for the density of states, spin-polarised): 3.2 min on 16 vCPUs (AMD EPYC)."]}}